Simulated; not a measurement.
{"formula": "CsV2O5", "space_group": "P2_1/c", "property": "altermagnetism and spin splitting", "method": {"name": "r²SCAN+U (U = 1 eV on V)", "program": "dft", "known_error": "Its classing of a given order agreed with a second analysis for all 137 antiferromagnets in our tests, so it is as sure as the calculated order and structure."}, "notes": ["The remaining notes are on the crystal's structure and ground state.", "r²SCAN+U can choose the wrong magnetic order, or give one to a crystal that really has none.", "A U can give moments to a compound with one d electron that really has none, as it does the metal SrVO₃, and VO₂, whose ions really pair."], "values": {"is_altermagnet": false, "largest_spin_moment_within_a_sphere_μB": 0.67, "best_other_order_less_best_altermagnet_meV_per_magnetic_atom": -3.1}, "structure": {"cell": {"a": 7.206, "b": 9.827, "c": 7.8, "beta": 90.81}, "sites": [["Cs", "4e", 0.1064, 0.1242, 0.2276], ["V", "4e", 0.3775, 0.7054, 0.5116], ["V", "4e", 0.385, 0.0234, 0.6641], ["O", "4e", 0.169, 0.6799, 0.5832], ["O", "4e", 0.1782, 0.077, 0.6192], ["O", "4e", 0.3878, 0.6294, 0.3127], ["O", "4e", 0.4316, 0.6141, 0.9793], ["O", "4e", 0.4567, 0.1327, 0.859]], "relaxed_in": "r²SCAN+U (U = 1 eV on V)", "starting_structure": "a calculated one from the Materials Project"}, "ground_state": {"method": "r²SCAN+U", "program": "dft", "energy_above_hull_meV_per_atom": 0, "magnetic_order": "antiferromagnetic"}, "notes_on_the_results": {"notes": ["In the calculated order, spins are parallel out to 3.10 Å, and opposed in half of the V2–V2 pairs at 5.35 Å and in all at 5.49 Å. An element's sites are numbered as they come in the structure. The real crystal's pattern can be another.", "It isn't an altermagnet, since a translation takes one spin's atoms to the other's, which makes the two spins' bands the same at every k-point. Of the orders that were searched, the best altermagnet lies 3.1 meV per magnetic atom higher. That compares the best order of each sort on the structure and k-points of the search's rougher runs, and so leaves out what each gains by relaxing. The two oppose about the same shares of the near pairs of spins, so a list of orders by those shares may show them as one."]}}